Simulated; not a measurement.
{"formula": "Ba8PtSi2O14", "space_group": "C2/m", "property": "spin–orbit splittings at the band edges", "method": {"name": "r²SCAN with spin–orbit coupling", "program": "dft", "known_error": "In our tests on 11 semiconductors with no atom heavier than tellurium, r²SCAN's split-off energies were typically 5% under the measured ones (in Carrier and Wei, arXiv:cond-mat/0403409), while its gaps are usually too narrow, and its spin splittings have had only one test against measurement (Sakano et al., arXiv:1205.3005)."}, "notes": ["The bands, and so the gap, were made self-consistent with spin–orbit coupling, with no atom moved.", "The crystal has an inversion, which with time reversal keeps every level twofold, so no band's spins are split.", "Coordinates of k are in the reciprocal axes of the conventional cell.", "The remaining notes are on the crystal's structure and ground state.", "In our tests on compounds of Rh, Ir, Pd, Pt or Au with oxygen or a halogen, the gap in r²SCAN was typically 30 to 50% narrower than HSE06's, which may itself be too wide."], "caution": "Some of these results are doubtful; see the notes after them.", "values": {"r²SCAN_gap_without_the_coupling_eV": 2.67, "r²SCAN_gap_with_the_coupling_eV": 2.58, "valence_top_at": "zone-boundary point k = (1, 0, −0.5)", "conduction_bottom_at": "near k = (1, 0.33, 0)", "valence_spin_splitting_meV": 0, "valence_spin_splitting_coefficient_α_eV_Å": 0, "conduction_spin_splitting_meV": 0, "conduction_spin_splitting_coefficient_α_eV_Å": 0}, "structure": {"cell": {"a": 20.067, "b": 5.995, "c": 7.517, "beta": 111.21}, "sites": [["Ba", "4i", 0.0942, 0, 0.4643], ["Ba", "4i", 0.1685, 0, 0.991], ["Ba", "4i", 0.3166, 0, 0.7008], ["Ba", "4i", 0.4775, 0, 0.1988], ["Pt", "2a", 0, 0, 0], ["Si", "4i", 0.3301, 0, 0.2913], ["O", "4i", 0.036, 0, 0.7694], ["O", "4i", 0.3296, 0, 0.0738], ["O", "4i", 0.4108, 0, 0.4535], ["O", "8j", 0.0782, 0.2284, 0.1362], ["O", "8j", 0.2114, 0.2764, 0.6779]], "relaxed_in": "r²SCAN", "starting_structure": "a guess, made by putting other elements into another crystal's structure, and relaxing or resizing it with learned potentials"}, "ground_state": {"method": "r²SCAN", "program": "dft", "energy_above_hull_meV_per_atom": 0, "magnetic_order": "none"}, "notes_on_the_results": {"notes": ["Without the coupling, the valence edge at the zone-boundary point k = (1, 0, −0.5) has three levels within 300 meV. With it, the second pair of levels there lies 348 meV lower than the first, and the third 545 meV lower. The closest fit to one threefold level has a split-off energy of 395 meV, with the reverse of the coupling's sign in p orbitals. That doesn't count as a value, since levels so far apart may be unrelated, and fit by chance.", "Without the coupling, the conduction edge isn't a threefold level that lies clear of the other bands, so it gets no split-off energy.", "The remaining notes are on the crystal's structure and ground state.", "The crystal's relaxation began in space group C2 with 25 atoms in the primitive cell, and ended within 0.03 Å of the higher symmetry of space group C2/m."]}, "run_times": {"this_property": ["r²SCAN+SOC single point with band energies (25 atoms, 24 k-points, with a search for the band edges over many further k-points): 64 s on 16 vCPUs (AMD EPYC)."]}}